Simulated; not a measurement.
{"formula": "Cu2AuAl2", "space_group": "C2/m", "property": "Mössbauer parameters", "of": {"nucleus": "197Au"}, "method": {"name": "r²SCAN", "program": "dft", "known_error": "Those of linear gold(I) were 11 to 38% too small, and those of square-planar gold(III) up to 1.9 mm/s off, most of all where the measured one is near zero."}, "notes": ["Spin–orbit coupling is left out, which can move the gradients at and beside Au. In our tests it moved some heavy elements' by next to nothing, and Bi's in Bi₂Se₃ by over half.", "Where the asymmetry is near 1, the signs and Vzz's axis say little.", "The line was fitted to shifts from −1.47 to +2.45 mm/s, so one outside that range may be further off."], "caution": "The crystal's structure or ground state is in some doubt; see the notes after the results.", "structure": {"cell": {"a": 8.507, "b": 3.49, "c": 6.432, "beta": 133.43}, "sites": [["Cu", "4i", 0.19, 0, 0.5859], ["Au", "2a", 0, 0, 0], ["Al", "4i", 0.4121, 0, 0.2237]], "relaxed_in": "r²SCAN", "starting_structure": "a calculated one from the Alexandria database"}, "values": {"sites": {"Au": {"isomer_shift_mm_per_s": null, "quadrupole_splitting_mm_per_s": -1.45, "Vzz_1e21_V_per_m2": -12.3, "asymmetry": 0.82, "Vzz_axis": "towards a neighbouring Al"}}}, "ground_state": {"method": "r²SCAN", "program": "dft", "energy_above_hull_meV_per_atom": 72, "magnetic_order": "none"}, "notes_on_the_results": {"notes": ["The parameters are for atoms at rest. Velocities are for the γ ray of 77.3 keV. The splitting has the sign of eQVzz, for the ground level's tabulated quadrupole moment Q of +547 mb (Stone, IAEA, INDC(NDS)-0833, 2021).", "At Au the isomer shift comes out as +3.02 mm/s.", "By Löwdin's projections in the DFT code, Au's d orbitals hold 9.59 electrons, and dxy + dx²−y² − (dxz + dyz)/2 − dz² is +0.03, with z along the axis of Vzz. These counts move charge from anions to cations, so they compare only between sites with like neighbours, and to about 0.03 electron. A positive imbalance makes Vzz more positive, but uneven p orbitals, which aren't counted, often outweigh it.", "The isomer shift is against a source in Pt, from the density at the nucleus by a straight line that is fitted to the measured shifts of 12 sites. It misses those by nearly a fifth of their range, so the shift isn't given as a value.", "The remaining notes are on the crystal's structure and ground state.", "The crystal's relaxation moved far from the starting structure."]}, "run_times": {"this_property": ["r²SCAN single point with electric field gradients (5 atoms, 6,000 k-points): 2.3 min on 4 vCPUs (Intel Xeon).", "r²SCAN single point with electric field gradients on a coarser k-mesh as a check (5 atoms, 2,808 k-points): 72 s on 4 vCPUs (Intel Xeon).", "r²SCAN single point (5 atoms, 1,296 k-points): 38 s on 4 vCPUs (Intel Xeon).", "Together these used 17 vCPU-minutes."]}}